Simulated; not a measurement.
{"formula": "Cs3KZn2H8", "space_group": "P-3m1", "property": "relaxed structure and formation energy", "method": {"name": "r²SCAN", "program": "dft", "known_error": "On compounds other than oxides and halides in our tests, it missed measured formation enthalpies by 0.06 eV per atom and volumes by 1.6% on average. Its competing phases and elements may have used any of our builds. Put on one zero, their energies agreed within 0.13 meV per atom in nine of ten, but about one magnetic run in fifty ended in another state."}, "notes": ["A learned potential took the relaxation's first steps, and DFT finished it. No distortion of lower symmetry was looked for, except any that an order of spins or orbitals brings, so the crystal may be unstable against one.", "The hull is built from a list of measured and predicted phases of these elements, in the same method. Most of those were relaxed by a learned potential and then loosely by DFT, which in a few left the potential's cell as it was.", "The formation energy leaves out zero-point energy, which matters with so much hydrogen.", "A label such as Cs1 counts that element's sites, in the structure's order.", "The formation energy is relative to bcc Cs, bcc K, hcp Zn and H₂ molecules.", "Our list of phases has no other structure of this formula, so none was compared.", "The gap in r²SCAN is typically 20 to 30% too narrow, by our tests."], "structure": {"cell": {"a": 6.314, "c": 8.366}, "sites": [["Cs", "1a", 0, 0, 0], ["Cs", "2d", "1/3", "2/3", 0.3089], ["K", "1b", 0, 0, 0.5], ["Zn", "2d", "1/3", "2/3", 0.7586], ["H", "2d", "1/3", "2/3", 0.9519], ["H", "6i", 0.192, 0.808, 0.6863]], "relaxed_in": "r²SCAN", "before_relaxation": {"source": "a calculated one from the Alexandria database", "space_group": "P-3m1", "cell": {"a": 6.336, "c": 8.374}, "sites": [["Cs", "1a", 0, 0, 0], ["Cs", "2d", "1/3", "2/3", 0.3086], ["K", "1b", 0, 0, 0.5], ["Zn", "2d", "1/3", "2/3", 0.7613], ["H", "2d", "1/3", "2/3", 0.9567], ["H", "6i", 0.1906, 0.8094, 0.6889]]}}, "values": {"formation_energy_eV_per_atom": -0.318, "energy_above_hull_meV_per_atom": 21, "cohesive_energy_eV_per_atom": 2.07, "band_gap_eV": 4.14, "gap_is_direct": false, "least_direct_gap_eV": 4.29, "density_g_per_cm3": 3.32, "volume_Å3_per_atom": 20.63, "magnetic_order": "none", "dimensions_of_bonding": 3, "is_polar": false, "nearest_neighbours_Å": {"Zn–H": 1.62, "K–H": 2.62, "Cs–H": 2.99}, "neighbours": {"Cs1": "12 H (6 at 3.36 and 6 at 3.67 Å)", "Cs2": "10 H (1 at 2.99, 6 at 3.17 and 3 at 3.52 Å)", "K": "6 H at 2.62 Å [KH₆ octahedron]", "Zn": "4 H (1 at 1.62 and 3 at 1.66 Å) [ZnH₄ tetrahedron]", "H1": "1 Zn at 1.62 Å and 4 Cs (1 at 2.99 and 3 at 3.67 Å)", "H2": "1 Zn at 1.66 Å, 1 K at 2.62 Å and 4 Cs (2 at 3.17, 1 at 3.36 and 1 at 3.52 Å)"}, "shortest_distances_of_other_pairs_Å": {"Cs–Zn": 3.69, "Cs–K": 3.98}, "lowest_mixture_of_other_formulas": [{"formula": "Cs2ZnH4", "space_group": "Pnma", "share_of_atoms": 0.75, "formation_energy_eV_per_atom": -0.343, "structure_is_from": "the Materials Project"}, {"formula": "K2ZnH4", "space_group": "Pnma", "share_of_atoms": 0.25, "formation_energy_eV_per_atom": -0.327, "structure_is_from": "the Materials Project"}], "energy_above_that_mixture_meV_per_atom": 21}, "notes_on_the_results": {"notes": ["No moments survive from a start with parallel spins.", "The band gap is indirect, from Γ to K. The least direct gap lies at Γ."]}, "run_times": {"relaxation_and_ground_state": ["The learned potential PET-MAD, first guess at the structure, which DFT may not use (14 atoms): 10 s on 4 vCPUs (Intel Xeon).", "r²SCAN single point, 2 runs (14 atoms): 11 s (36 k-points, spin-polarised) and 11 s (144 k-points) on 4 vCPUs (Intel Xeon).", "r²SCAN relaxation (14 atoms, 36 k-points, 5 steps): 13 s on 4 vCPUs (Intel Xeon).", "r²SCAN single point with band energies, 2 runs (14 atoms, 36 k-points): 7 s (bands at 8 k-points) and 14 s (bands at 47 k-points) on 4 vCPUs (Intel Xeon).", "Together these used 4.4 vCPU-minutes."]}}